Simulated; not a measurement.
{"formula": "PdGaF6", "space_group": "P-1", "property": "infrared spectrum", "method": {"name": "r²SCAN, from the harmonic vibrations at Γ and the Born charges, with those charges from Berry phases, and with the electronic permittivity in HSE06", "program": "dft", "known_error": "In our tests of r²SCAN on 200 measured infrared and Raman lines of 41 crystals, half of the frequencies were within 1.6% and nine in ten within 7%, soft ones worst, but no intensity was compared with a measurement; none of those tests was on a magnet."}, "notes": ["In our tests HSE06's electronic permittivity was 5% below the measured one in MnO, and 7 to 25% below PBEsol+U's in four oxides.", "By symmetry, the optical modes are 9Ag, seen in Raman spectra alone; and 12Au, seen in infrared spectra alone.", "Only a few kinds of bond are examined in naming a mode's motion, so it may also stretch others.", "The lines are at their harmonic, transverse frequencies. Stability away from Γ wasn't calculated. Intensities are areas, averaged over directions and for a mole of the formula as it's written. A relative one has the largest as 100, and is null where symmetry forbids the line. Only the main shares of the kinetic energy are given.", "The remaining notes are on the crystal's structure and ground state.", "r²SCAN can choose the wrong magnetic order, or give one to a crystal that really has none."], "caution": "Some of these results are doubtful; see the notes after them.", "values": {"infrared_active_lines": 12, "strongest_line_cm-1": 534, "its_intensity_km_per_mol": 644, "total_intensity_km_per_mol": 2443, "highest_polar_longitudinal_frequency_cm-1": 652, "lines": [{"frequency_cm-1": 144, "symmetry": "Ag", "relative_intensity": null, "raman_active": true, "kinetic_energy": "F 100%"}, {"frequency_cm-1": 158, "symmetry": "Au", "relative_intensity": 8, "raman_active": false, "kinetic_energy": "F 92%"}, {"frequency_cm-1": 161, "symmetry": "Ag", "relative_intensity": null, "raman_active": true, "kinetic_energy": "F 100%"}, {"frequency_cm-1": 196, "symmetry": "Au", "relative_intensity": 3, "raman_active": false, "kinetic_energy": "F 77%, Ga 18%"}, {"frequency_cm-1": 205, "symmetry": "Au", "relative_intensity": 17, "raman_active": false, "kinetic_energy": "Ga 41%, F 34%, Pd 24%"}, {"frequency_cm-1": 220, "symmetry": "Au", "relative_intensity": 27, "raman_active": false, "kinetic_energy": "Ga 49%, F 43%"}, {"frequency_cm-1": 223, "symmetry": "Au", "relative_intensity": 7, "raman_active": false, "kinetic_energy": "F 39%, Pd 31%, Ga 30%"}, {"frequency_cm-1": 235, "symmetry": "Au", "relative_intensity": 7, "raman_active": false, "kinetic_energy": "F 71%, Pd 23%"}, {"frequency_cm-1": 245, "symmetry": "Ag", "relative_intensity": null, "raman_active": true, "kinetic_energy": "F 100%"}, {"frequency_cm-1": 269, "symmetry": "Ag", "relative_intensity": null, "raman_active": true, "kinetic_energy": "F 100%"}, {"frequency_cm-1": 293, "symmetry": "Ag", "relative_intensity": null, "raman_active": true, "kinetic_energy": "F 100%"}, {"frequency_cm-1": 314, "symmetry": "Ag", "relative_intensity": null, "raman_active": true, "kinetic_energy": "F 100%"}, {"frequency_cm-1": 316, "symmetry": "Au", "relative_intensity": 34, "raman_active": false, "kinetic_energy": "F 52%, Pd 28%, Ga 20%"}, {"frequency_cm-1": 342, "symmetry": "Ag", "relative_intensity": null, "raman_active": true, "kinetic_energy": "F 100%"}, {"frequency_cm-1": 372, "symmetry": "Au", "relative_intensity": 10, "raman_active": false, "kinetic_energy": "F 65%, Ga 20%", "motion": "stretches Ga–F"}, {"frequency_cm-1": 384, "symmetry": "Au", "relative_intensity": 17, "raman_active": false, "kinetic_energy": "F 67%, Ga 19%", "motion": "stretches Ga–F"}, {"frequency_cm-1": 462, "symmetry": "Ag", "relative_intensity": null, "raman_active": true, "kinetic_energy": "F 100%", "motion": "stretches Ga–F"}, {"frequency_cm-1": 534, "symmetry": "Au", "relative_intensity": 100, "raman_active": false, "kinetic_energy": "F 81%, Pd 16%", "motion": "stretches Ga–F"}, {"frequency_cm-1": 541, "symmetry": "Au", "relative_intensity": 90, "raman_active": false, "kinetic_energy": "F 82%", "motion": "stretches Ga–F"}, {"frequency_cm-1": 560, "symmetry": "Au", "relative_intensity": 60, "raman_active": false, "kinetic_energy": "F 79%, Ga 17%", "motion": "stretches Ga–F"}, {"frequency_cm-1": 613, "symmetry": "Ag", "relative_intensity": null, "raman_active": true, "kinetic_energy": "F 100%", "motion": "stretches Ga–F"}]}, "structure": {"cell": {"a": 4.908, "b": 4.927, "c": 5.304, "alpha": 62.81, "beta": 89.69, "gamma": 61.44}, "sites": [["Pd", "1a", 0, 0, 0], ["Ga", "1f", 0.5, 0, 0.5], ["F", "2i", 0.1132, 0.1437, 0.2526], ["F", "2i", 0.2507, 0.1523, 0.7433], ["F", "2i", 0.4198, 0.4571, 0.2697]], "relaxed_in": "r²SCAN", "starting_structure": "a calculated one from the Alexandria database"}, "ground_state": {"method": "r²SCAN", "program": "dft", "energy_above_hull_meV_per_atom": 53, "magnetic_order": "antiferromagnetic"}, "notes_on_the_results": {"notes": ["The second strongest line, at 541 cm⁻¹, is 90% as strong as the strongest, so a small error could make them change places.", "The Born charges, as means over directions and each element's atoms, are 2.92 for Pd, 3.69 for Ga and −1.10 for F. A line's dipole needn't follow from the mean Born charges, since their principal values run from −2.20 to −0.46 for F.", "The remaining notes are on the crystal's structure and ground state.", "Without a U, the gap in r²SCAN of a compound with moments on an open d shell can be several times too narrow."]}, "run_times": {"this_property": ["r²SCAN finite-difference Γ-point phonons with their ground state (16 atoms, 126 k-points, spin-polarised): 6.1 min on 16 vCPUs (Intel Xeon).", "r²SCAN single point with Berry-phase polarisation, 25 runs (16 atoms, 280 k-points, spin-polarised): 24 to 84 s each on 16 vCPUs (Intel Xeon), summing to 24 min.", "HSE06 single point (16 atoms, 48 k-points, spin-polarised): 41 s on 16 vCPUs (Intel Xeon).", "HSE06 DFPT permittivity and Born charges with their ground state (16 atoms, 48 k-points, further k-points of its own for the field's response, spin-polarised): 9.5 min on 32 vCPUs (Intel Xeon).", "Together these used 13 vCPU-hours."]}}